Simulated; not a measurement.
{"formula": "Ba3Ho4O9", "space_group": "R32", "property": "dielectric response", "method": {"name": "r²SCAN perturbation theory, at 0 K", "program": "our DFT code", "known_error": "In our tests against measurements, in r²SCAN, electronic permittivities of main-group and closed-shell compounds were typically 4% too high (65 crystals); in oxides with 4f in the core, three electronic ones were within 7%."}, "notes": ["The indices and the reflectance, at normal incidence, hold well below the gap and above the vibrations, and the polarisability is by Clausius and Mossotti's relation. A single permittivity is a mean over directions, and the single index and the reflectance follow from the mean electronic permittivity. The principal indices are listed lowest first, and the birefringence is their spread.", "Tensors have x along a and y in the plane of a and b, and a Born tensor is that of the atom at its site's listed position, with a row for each direction of the field. An element's sites are numbered in the structure's order.", "The listed frequencies are harmonic, at Γ and transverse, with each degenerate set given once. Stability away from Γ wasn't calculated.", "The remaining notes are on the crystal's structure and ground state.", "Ho is calculated as trivalent, with its 4f electrons held in the core, so their moment and levels are left out. Its PAW file is pslibrary's, regenerated with an added f projector that was set by agreement with VASP.", "The gap in r²SCAN is usually too narrow, but the 4f levels that are left out, above all Pr's and Tb's, can really lie inside a wide gap, and make the real one narrower still."], "caution": "Some of these results are doubtful; see the notes after them.", "values": {"static_permittivity": null, "electronic_permittivity": 3.93, "ionic_permittivity": null, "refractive_index": 1.98, "principal_refractive_indices": [1.972, 1.972, 2.001], "birefringence": 0.029, "reflectance_below_the_gap": 0.108, "electronic_polarisability_Å3_per_formula_unit": 31.6, "static_permittivity_tensor": null, "electronic_permittivity_tensor": [[3.89, 0, 0], [0, 3.89, 0], [0, 0, 4.0]], "born_charges_e": [{"site": "Ba1", "mean": 2.73, "tensor": [[2.93, 0, 0], [0, 2.93, 0], [0, 0, 2.32]]}, {"site": "Ba2", "mean": 2.67, "tensor": [[2.82, 0.01, 0], [-0.01, 2.82, 0], [0, 0, 2.37]]}, {"site": "Ho1", "mean": 3.38, "tensor": [[3.15, 0, 0], [0, 3.15, 0], [0, 0, 3.85]]}, {"site": "Ho2", "mean": 3.93, "tensor": [[3.72, 0.06, 0], [-0.06, 3.72, 0], [0, 0, 4.34]]}, {"site": "O1", "mean": -2.63, "tensor": [[-2.18, 0, 0], [0, -3.09, -0.42], [0, -0.58, -2.63]]}, {"site": "O2", "mean": -2.47, "tensor": [[-2.71, -0.45, 0.39], [-0.45, -2.1, 0.38], [0.3, 0.42, -2.59]]}], "infrared_active_frequencies_cm-1": [18, 75, 79, 105, 109, 125, 133, 138, 162, 190, 190, 205, 220, 244, 275, 323, 336, 396, 446, 495, 506, 554, 679], "permittivity_that_each_adds": null, "other_optical_frequencies_cm-1": [105, 130, 185, 192, 233, 394, 619], "highest_polar_longitudinal_frequency_cm-1": 679}, "structure": {"cell": {"a": 6.066, "c": 25.263}, "sites": [["Ba", "3a", 0, 0, 0], ["Ba", "6c", 0, 0, 0.4174], ["Ho", "6c", 0, 0, 0.1568], ["Ho", "6c", 0, 0, 0.2819], ["O", "9d", 0.4393, 0, 0], ["O", "18f", 0.0135, 0.5643, 0.4438]], "relaxed_in": "r²SCAN", "starting_structure": "a calculated one from the Materials Project"}, "ground_state": {"method": "r²SCAN", "program": "our DFT code", "energy_above_hull_meV_per_atom": 24, "magnetic_order_without_4f_moments": "none"}, "notes_on_the_results": {"notes": ["The static permittivity is too unsure to count as a result. A polar vibration, at 18 cm⁻¹, is too near zero to tell whether the crystal would distort, since for such a vibration a real frequency under 20 cm⁻¹ can't be told from an imaginary one. As calculated, the static permittivity would be 20.1 in the plane of a and b and 100 along c, with a mean of 46.9. The polar vibrations' mean frequency, weighted by what each adds and taken over inverse squares, is only roughly 23 cm⁻¹.", "The lowest optical vibration's kinetic energy is 83% Ba and 10% O, and the highest one's 99% O.", "The remaining notes are on the crystal's structure and ground state.", "The crystal's relaxation began in space group R3 with 16 atoms in the primitive cell, and ended within 0.03 Å of the higher symmetry of space group R32.", "The crystal lies 24 meV per atom above another structure of this formula, one from our own calculations in space group R-3c."]}, "run_times": {"this_property": ["Our DFT code, r²SCAN DFPT Γ-point phonons, permittivity and Born charges with their ground state (16 atoms, 49 k-points, 64-point k-mesh for the field's response in a reduced basis): 8.9 min on 16 vCPUs (AMD EPYC)."]}}